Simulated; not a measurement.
{"formula": "CuGa2AsSe2", "space_group": "I-4m2", "property": "second-order optical susceptibility", "method": {"name": "r²SCAN perturbation theory to third order, for the electrons at low frequency with the ions held", "program": "The DFT code, with our own scripts for the figures over directions", "known_error": "The error of these figures isn't known, since our tests against measurement counted no such run."}, "notes": ["The response has local fields but no excitons, and keeps r²SCAN's own gap, which is about 0.2 eV on its k-mesh, though a mesh can miss the band edges.", "Copper's filled 3d levels lie too high in r²SCAN, which often makes the gap far too narrow, so the electrons' response may be several times too large.", "The remaining notes are on the crystal's structure and ground state.", "r²SCAN puts Cu's and Ag's filled d levels too high, so such a compound's gap is typically 0.6 to 1.1 eV too narrow, and can close."], "structure": {"cell": {"a": 3.963, "c": 16.921}, "sites": [["Cu", "2a", 0, 0, 0], ["Ga", "4e", 0, 0, 0.3337], ["As", "2c", 0, 0.5, 0.25], ["Se", "4f", 0, 0.5, 0.5803]], "relaxed_in": "r²SCAN", "starting_structure": "a calculated one, made by putting other elements into a structure from the Materials Project or the Crystallography Open Database and relaxing it with the learned potential PET-OMat"}, "values": {"powder_d_pm_per_V": null, "largest_d_with_pump_and_harmonic_polarised_alike_pm_per_V": null}, "ground_state": {"method": "r²SCAN", "program": "dft", "energy_above_hull_meV_per_atom": 12, "magnetic_order": "none"}, "notes_on_the_results": {"notes": ["This run failed a check, so its figures are only in these notes, as calculated, and aren't given as values. In r²SCAN the gap is only 0.19 eV, which is too small for us to rely on a response of third order. In r²SCAN the least direct gap is only 0.19 eV, which is too small for us to rely on a response of third order.", "d = χ⁽²⁾/2 in pm/V, with x, y and z along a, b and c: d₃₁ = +242, and symmetry gives the rest.", "Kurtz and Perry's root mean square over orientations, as for a powder, is 205 pm/V. With the pump and its harmonic polarised alike, d reaches 280 pm/V, at θ = 55° from z and φ = 0° from x.", "The electrons' refractive index at low frequency is 3.426 for light polarised across c and 3.398 along it. Miller's ratio, the powder's d over the cube of the mean susceptibility of 10.7, is 0.168 pm/V. The run bounds its own numerical error at 0.39 pm/V in an entry of d."]}, "run_times": {"this_property": ["r²SCAN DFPT Raman tensors and χ⁽²⁾ with their ground state (6 atoms, 64 k-points, 512-point k-mesh for the density and further k-points of its own for the field's response): 5.3 min on 16 vCPUs (AMD EPYC)."]}}